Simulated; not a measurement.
{"formula": "ZrTiPt6", "space_group": "P6_3/mmc", "property": "electric field gradients and quadrupole couplings", "method": {"name": "r²SCAN", "program": "dft", "known_error": "These runs use's own PAW data, which differ from the ground state's."}, "notes": ["The gradients are for atoms at rest. Vzz is the tensor's principal value of largest size. A coupling is the size of eQVzz/h, for the isotope's tabulated quadrupole moment Q (Stone, IAEA, INDC(NDS)-0833, 2021). A site's number counts its element's sites in the structure's order.", "Spin–orbit coupling is left out, which can move the gradients at and beside Pt. In our tests it moved some heavy elements' by next to nothing, and Bi's in Bi₂Se₃ by over half."], "caution": "Some of these results are doubtful; see the notes after them.", "structure": {"cell": {"a": 5.621, "c": 9.184}, "sites": [["Zr", "2a", 0, 0, 0], ["Ti", "2c", "1/3", "2/3", 0.25], ["Pt", "6g", 0.5, 0, 0], ["Pt", "6h", 0.8298, 0.6596, 0.25]], "relaxed_in": "r²SCAN", "starting_structure": "a calculated one, made by putting other elements into a structure from the Materials Project or the Crystallography Open Database and relaxing it with the learned potential PET-OMat"}, "values": {"sites": {"Zr": {"Vzz_1e21_V_per_m2": -2.54, "asymmetry": 0.0, "isotope": "91Zr", "quadrupole_coupling_size_MHz": 10.8, "highest_NQR_line_MHz": 3.24}, "Ti": {"Vzz_1e21_V_per_m2": -0.02}, "Pt1": {"Vzz_1e21_V_per_m2": -12.4, "asymmetry": 0.4, "Vzz_axis": "at 42° to its shortest bond (to Pt)"}, "Pt2": {"Vzz_1e21_V_per_m2": 7.99, "asymmetry": 0.35, "Vzz_axis": "at right angles to c (towards a neighbouring Ti)"}}}, "ground_state": {"method": "r²SCAN", "program": "dft", "energy_above_hull_meV_per_atom": 17, "magnetic_order": "none"}, "notes_on_the_results": {"notes": ["By Löwdin's projections in the DFT code, Pt1's d orbitals hold 8.99 electrons, and dxy + dx²−y² − (dxz + dyz)/2 − dz² is −0.01, with z along the axis of Vzz; Pt2's d orbitals hold 8.97 electrons, and dxy + dx²−y² − (dxz + dyz)/2 − dz² is +0.02, with z along the axis of Vzz. These counts move charge from anions to cations, so they compare only between sites with like neighbours, and to about 0.03 electron. A positive imbalance makes Vzz more positive, but uneven p orbitals, which aren't counted, often outweigh it.", "The gradient at Pt1 and Pt2 is what is left of large parts that cancel.", "At Zr and Ti, a coarser mesh of k-points may change the gradient by up to a quarter, or by 0.04 × 10²¹ V/m² where it is small.", "We haven't compared a gradient at Pt1 and Pt2 with measurement, so the known error doesn't cover it.", "At Ti the asymmetry comes out as 0.00, and 49Ti's coupling and highest NQR line as 0.126 and 0.027 MHz. Only Vzz is given as a value, and it shows only that the gradient is near zero, since in a metal so small a one may be mostly the k-mesh's noise."]}, "run_times": {"this_property": ["r²SCAN single point with electric field gradients (16 atoms, 1,008 k-points): 51 s on 4 vCPUs (Intel Xeon).", "r²SCAN single point with electric field gradients on a coarser k-mesh as a check (16 atoms, 486 k-points): 91 s on 4 vCPUs (Intel Xeon).", "r²SCAN single point (16 atoms, 486 k-points): 91 s on 4 vCPUs (Intel Xeon).", "Together these used 16 vCPU-minutes."]}}